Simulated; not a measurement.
{"formula": "NaW7O17(PO4)2", "space_group": "P1", "property": "Bader charges", "method": {"name": "r²SCAN+U (U = 3 eV on W), with Bader's analysis of the density", "program": "our DFT code", "known_error": "In our tests on over 100 crystals, our DFT code's and VASP's mean charges of an element differed by 0.01 e in the median, and by about 0.3 e at most, in perchlorates, where our DFT code's match a calculation with all the electrons."}, "notes": ["Sites are numbered by element in the order of the structure's list, and are given only where an element's atoms differ by 0.05 e or more.", "A Bader charge is not an oxidation state: in a salt it's usually smaller, and in an alloy it also counts how the atoms share the space.", "Our own script averages the atoms' charges, and gives any maximum of the density on a bond between two like atoms of a non-metal or metalloid to those atoms.", "Electrons between the atoms, as in an electride, count as an atom's unless the density has a maximum there.", "The values leave out spin–orbit coupling.", "The remaining notes are on the crystal's structure and ground state.", "The magnetic orders were compared without spin–orbit coupling, which is strong on W, and can change which is lowest.", "r²SCAN+U can choose the wrong magnetic order, or give one to a crystal that really has none.", "A U can give moments to a compound with one d electron that really has none, as it does the metal SrVO₃, and VO₂, whose ions really pair."], "caution": "The crystal's structure or ground state is in some doubt; see the notes after the results.", "structure": {"cell": {"a": 5.313, "b": 6.595, "c": 13.806, "alpha": 96.12, "beta": 100.71, "gamma": 90.18}, "sites": [["Na", "1a", -0.0491, -0.0521, -0.0305], ["W", "1a", 0.03, 0.5177, 0.16], ["W", "1a", 0.1378, 0.9074, 0.3856], ["W", "1a", 0.2452, 0.3046, 0.6044], ["W", "1a", 0.3542, 0.6916, 0.8322], ["W", "1a", 0.5882, 0.2101, 0.2723], ["W", "1a", 0.6913, 0.6066, 0.4952], ["W", "1a", 0.7957, 0.0033, 0.7188], ["P", "1a", 0.5063, 0.8096, 0.0808], ["P", "1a", 0.8769, 0.4043, 0.9133], ["O", "1a", 0.0706, 0.554, 0.8891], ["O", "1a", 0.0822, 0.7079, 0.2656], ["O", "1a", 0.1125, 0.871, 0.7883], ["O", "1a", 0.1922, 0.1057, 0.4963], ["O", "1a", 0.2676, 0.3423, 0.2068], ["O", "1a", 0.2983, 0.5091, 0.725], ["O", "1a", 0.3114, 0.6633, 0.1056], ["O", "1a", 0.3832, 0.7413, 0.4461], ["O", "1a", 0.3958, 0.0443, 0.3286], ["O", "1a", 0.4141, 0.8543, 0.9715], ["O", "1a", 0.4981, 0.1344, 0.6808], ["O", "1a", 0.5054, 0.4318, 0.5601], ["O", "1a", 0.5152, 0.0149, 0.1434], ["O", "1a", 0.6098, 0.4966, 0.8998], ["O", "1a", 0.6195, 0.832, 0.8026], ["O", "1a", 0.6337, 0.4103, 0.3754], ["O", "1a", 0.7491, 0.8033, 0.6168], ["O", "1a", 0.7648, 0.3876, 0.1929], ["O", "1a", 0.7783, 0.7255, 0.0879], ["O", "1a", 0.8708, 0.1962, 0.8523], ["O", "1a", 0.8771, 0.7819, 0.431], ["O", "1a", 0.8884, 0.0827, 0.3115], ["O", "1a", 0.959, 0.3587, 0.0221], ["O", "1a", 0.9996, 0.471, 0.5448], ["O", "1a", 0.9903, 0.1696, 0.6643]], "relaxed_in": "r²SCAN+U (U = 3 eV on W)", "starting_structure": "a calculated one from the Alexandria database"}, "values": {"mean_charges_e": {"Na": 0.92, "W": 3.14, "P": 3.9, "O": -1.23}, "charges_of_unlike_sites_e": {"W1": 3.22, "W2": 3.12, "W3": 3.12, "W4": 3.22, "W5": 3.17, "W6": 2.98, "W7": 3.15, "O1": -1.51, "O2": -1.09, "O3": -1.12, "O4": -1.1, "O5": -1.08, "O6": -1.08, "O7": -1.51, "O8": -1.1, "O9": -1.1, "O10": -1.51, "O11": -1.11, "O12": -1.1, "O13": -1.5, "O14": -1.49, "O15": -1.13, "O16": -1.09, "O17": -1.08, "O18": -1.09, "O19": -1.52, "O20": -1.52, "O21": -1.1, "O22": -1.11, "O23": -1.49, "O24": -1.1, "O25": -1.1}, "mean_basin_volumes_Å3": {"Na": 9.7, "W": 9.1, "P": 2.8, "O": 15.0}}, "ground_state": {"method": "r²SCAN+U", "program": "our DFT code", "energy_above_hull_meV_per_atom": 0, "magnetic_order": "ferrimagnetic"}, "notes_on_the_results": {"notes": ["The basins leave out 4% of the cell, where the density is under 0.001 electrons per bohr³.", "The remaining notes are on the crystal's structure and ground state.", "The crystal's relaxation moved far from the starting structure.", "In its magnetic order, a distortion shifts atoms by up to 0.01 Å, which is averaged out in the structure that is given.", "The ground state's Fermi level lies about 1.0 eV above a gap of about 1.8 eV, with 6 electrons between them for every 70 atoms.", "The crystal comes out as a metal with its U, which suits insulators: a U favours moments, and an order of charges or orbitals that would open a gap can be missed."]}, "run_times": {"this_property": ["Our DFT code, r²SCAN+U single point with Bader charges (70 atoms, 120 k-points, spin-polarised): 23 min on 32 vCPUs (Intel Xeon)."]}}